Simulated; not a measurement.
{"formula": "BaAg5Al7", "space_group": "Imm2", "property": "plasma frequency and Fermi velocity", "method": {"name": "r²SCAN", "program": "The DFT code and BoltzTraP2 26.3.1", "known_error": "In our tests on 28 metals, its plasma frequencies missed the measured ones by 13% in the median and were mostly too high, most of all in the magnets Fe and FeSn, at 1.7 and 2.6 times the measured."}, "notes": ["BoltzTraP2 interpolated the bands from 991 irreducible k-points. The sums over the Fermi surface are at 300 K, without spin–orbit coupling. The plasma frequency is Drude's, unscreened. All electrons are taken to have one mean free path λ, which isn't calculated. Correlations that make electrons heavier are left out."], "values": {"plasma_frequency_eV": 4.6, "rms_fermi_velocity_1e5_m_per_s": 8.04, "resistivity_times_mean_free_path_1e-16_ohm_m2": 19.5, "lowest_plasma_frequency_eV": 4.3, "highest_plasma_frequency_eV": 5.1, "resistivity_times_mean_free_path_along_best_axis_1e-16_ohm_m2": 15.9, "resistivity_times_mean_free_path_along_worst_axis_1e-16_ohm_m2": 22.1}, "structure": {"cell": {"a": 5.495, "b": 9.465, "c": 9.343}, "sites": [["Ba", "2a", 0, 0, 0], ["Ag", "2b", 0, 0.5, 0.2765], ["Ag", "8e", 0.2486, 0.2576, 0.7499], ["Al", "2a", 0, 0, 0.3587], ["Al", "2a", 0, 0, 0.6422], ["Al", "2b", 0, 0.5, 0.7437], ["Al", "4d", 0, 0.2652, 0.4979], ["Al", "4d", 0, 0.3574, 0.0094]], "relaxed_in": "r²SCAN", "starting_structure": "a calculated one from the Alexandria database"}, "ground_state": {"method": "r²SCAN", "program": "dft", "energy_above_hull_meV_per_atom": 28, "magnetic_order": "none"}, "notes_on_the_results": {"notes": ["The plasma frequency is 5.10 eV along a, 4.35 along c and 4.30 along b, with a root mean square of 4.60. On their own k-mesh, these sums have 0.23 states per eV and atom at the Fermi level.", "The resistivity times λ is 15.9 × 10⁻¹⁶ Ω m² along a, 22.0 along b and 22.1 along c, with a harmonic mean of 19.5."]}, "run_times": {"this_property": ["r²SCAN single point with band energies, 7 runs (13 atoms, 180 k-points): from 13 s (bands at 59 k-points) to 53 s (bands at 991 k-points) on 16 vCPUs (AMD EPYC), summing to 3.5 min.", "BoltzTraP2, band interpolation and Boltzmann transport, 4 runs (13 atoms, 4 bands): from 5 s (59 irreducible k-points) to 9 s (991 irreducible k-points) on 4 vCPUs (AMD EPYC), summing to 26 s.", "Together these used 58 vCPU-minutes."]}}